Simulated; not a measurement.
{"formula": "LiLa2FeO6", "space_group": "R-3", "property": "effective masses", "method": {"name": "r²SCAN+U without spin–orbit coupling or phonons, as the bare bands' conductivity masses, averaged over each edge's carriers at 300 K", "program": "The DFT code and BoltzTraP2 26.3.1", "known_error": "We have no test on magnets, whose masses depend strongly on the functional and the U."}, "notes": ["A carrier's mass is the harmonic mean over directions.", "The distance to the next band is the least at one k-point, among the states within 0.1 eV of the edge.", "The masses are averaged over magnetic domains.", "The moments are held in their order, which a real crystal may have lost at 300 K. Another order, even of nearly the same energy, can halve or double a heavy mass.", "These masses can depend strongly on the U, and with the same U two codes differed by a quarter in one of our tests. Real carriers in such a crystal may hop as small polarons, which are left out.", "The remaining notes are on the crystal's structure and ground state.", "In our tests on oxides, the gap in r²SCAN with a U missed measured ones by 0.5 eV on average, and was about as often too wide as too narrow.", "r²SCAN+U can choose the wrong magnetic order, or give one to a crystal that really has none."], "values": {"electron_mass_mₑ": 2.5, "electron_masses_by_direction_mₑ": {"in the ab plane": 2.9, "along c": 2.0}, "electron_density_of_states_mass_mₑ": 2.4, "effective_density_of_conduction_states_at_300_K_per_cm3": 9.5e+19, "distance_to_the_next_conduction_band_of_its_spin_eV": 0.22, "hole_mass_mₑ": 2.5, "hole_masses_by_direction_mₑ": {"in the ab plane": 4.9, "along c": 1.3}, "hole_density_of_states_mass_mₑ": 4.1, "effective_density_of_valence_states_at_300_K_per_cm3": 2.1e+20, "distance_to_the_next_valence_band_of_its_spin_eV": 0.05}, "structure": {"cell": {"a": 5.459, "c": 13.111}, "sites": [["Li", "3a", 0, 0, 0], ["La", "6c", 0, 0, 0.2497], ["Fe", "3b", 0, 0, 0.5], ["O", "18f", 0.0176, 0.4599, 0.2472]], "relaxed_in": "r²SCAN+U (U = 2.5 eV on Fe)", "starting_structure": "a calculated one from the Materials Project"}, "ground_state": {"method": "r²SCAN+U", "program": "dft", "energy_above_hull_meV_per_atom": 0, "magnetic_order": "antiferromagnetic"}, "notes_on_the_results": {"notes": ["The magnetic cell is twice as large as the crystal's primitive cell. That folds the bands, so the next band can be the same one, brought from another wavevector."]}, "run_times": {"this_property": ["r²SCAN+U single point with band energies, 5 runs (20 atoms, 200 k-points, spin-polarised): from 35 s (bands at 122 k-points) to 65 s (bands at 305 k-points) on 16 vCPUs (AMD EPYC), summing to 4.5 min.", "BoltzTraP2, band interpolation and Boltzmann transport (20 atoms, 22 bands, 652 irreducible k-points): 13 s on 4 vCPUs (Intel Xeon).", "Together these used 73 vCPU-minutes."]}}